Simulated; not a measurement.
{"property": "XPS core-level shifts at a defect", "host": "α-Al₂O₃", "formula": "Al2O3", "space_group": "R-3c", "defect": "Rh on a site of Al", "symbol": "Rh_Al(0)", "charge": 0, "series": ["Core-level shifts of the host's atoms around a guest on a site of Al in α-Al₂O₃"], "method": "Every value is calculated by DFT, and not measured, in the plane-wave PAW program VASP 6.6.1. The cell has 190 sites, on a lattice from r²SCAN in our DFT code, with one mean-value k-point, a cutoff of 410 eV and the PAW files Al_GW, O and Rh_pv. The start is the lowest state of this charge in an earlier search of many sites, shapes and spins, in r²SCAN and HSE06. Its relaxation is in the meta-GGA r²SCAN, as a closed shell. That state's bonds, charges and core levels are used to choose at most three atoms, within 5.5 Å of the defect. On that structure, r²SCAN, the screened hybrid HSE06 and the GGA PBEsol give each one's binding energy as the difference of two total energies (ΔSCF), without and with a whole core hole. Its electron leaves the cell, the valence electrons relax, and the atoms and the other core electrons are held. The hole has no spin, and there is no spin–orbit coupling. Such an energy holds a constant of the PAW file, so only its shift is given, from a reference in the same supercell. Our own code aligns each cell with the perfect one by its far atoms' core levels, and takes out the potential of a charged defect's images, as Kumagai and Oba's point charges (Phys. Rev. B 89, 195205) in the crystal's calculated static permittivity. Bader charges are from critic2, with the smooth valence density summed in the whole density's basins, so they can differ from all-electron ones. The warm-ups start from neutral atoms' density, which in a charged cell draws a harmless warning from VASP's mixer (BRMIX).", "definitions": "A positive shift is to a higher binding energy. It's that between two peaks of one sample, with one Fermi level, in the limit of few defects. A defect that moves the Fermi level also moves all the peaks together, which isn't counted. A charged defect's own potential is counted, with no screening by free carriers or by a nearby defect of the other sign. The initial-state part is from the Kohn–Sham core level in the ground state, and the screening part is the rest, which is negative where the electrons screen the hole better than at the reference. The final state is the one that an SCF with a closed shell reached, and there are no satellites, widths or intensities. Few atoms lie beside a dilute defect, so a shift doesn't show that its peak could be seen. A small v is a vacancy.", "lab_check": "This method missed its lab check, whose mark was a mean miss of 25%. On 36 shifts of a host's atom with one or two known bonds changed, r²SCAN's mean miss was 0.63 eV, or 56% of the measured shifts' mean size (59% in HSE06 and 52% in PBEsol). Of the 34 that were measured at 0.3 eV or more, it gave 33 the right sign and 1 almost no shift, but it gave the smaller shift of Si–H in silicon the wrong sign. All are lines of O, C, Si, Ge or As, so no metal's line was checked, and none was measured at a lone defect in a bulk crystal. They are of the same bond at a surface, at an interface or in a film, where its strain, screening and charge differ. Our shift was too large in 13 of the 14 where our defect was charged (mostly O–H), and too small in 15 of the 22 where it was neutral. On 6 shifts between two forms of a guest, mostly in heavily doped or implanted samples, r²SCAN's mean miss was 2.55 eV (89%), with every sign right. Most of that miss is from two shifts in SiO₂ between forms of opposite charge, which it made about 2.5 times too large.", "known_error": "In our tests in r²SCAN, a cell about twice as large moved 35 shifts at 16 charged defects by a mean 0.02 eV (1.5% of their mean size) and at most 0.08, and 12 shifts at 6 neutral ones by a mean 0.04 eV (6%) and at most 0.15, at a deep defect in silicon. A cutoff of 600 eV with harder PAW files for the light elements moved 20 shifts by a mean 0.01 eV (0.7%). Like atoms' core levels in the perfect cells differ by up to 0.04 eV, and mostly by under 0.01, so a shift of under 0.1 eV means little. Searching 47 defects again, with three times the random moves, found a state that was over 0.1 eV lower at 5 of their 154 stable charges (3%), all in oxides.", "notes": ["Rh's own line isn't given, as this defect is the reference for Rh's other forms in this crystal.", "In our tests on a few gas molecules, the frozen core of this PAW file for Al put two Al 2p shifts a mean 0.15 eV (12%) off all-electron ΔSCF's in PySCF."], "lines": [{"line": "O 1s", "atom": "O5", "which": "the O whose bonds the defect changes most, or one of several such, which is on or near a site of its own, 2.0 Å from the nearest part of the defect", "neighbours_in_r²SCAN": "3 Al at 1.85 to 2.01 Å and 1 Rh at 2.02 Å", "Bader_charge_in_r²SCAN_e": -1.48, "against": "the line of O in the perfect crystal", "shift_eV": {"r²SCAN": 0.08, "HSE06": 0.14, "PBEsol": 0.11}, "agreement_between_methods": "The three methods don't settle the sign, as at least one is within 0.1 eV of zero. They span 0.06 eV, or 55% of their mean size.", "parts_in_r²SCAN_eV": {"initial_state": 0.56, "screening": -0.48}, "alignment_and_images_included_in_r²SCAN_eV": 0.05, "reference_sites_in_r²SCAN": [{"neighbours": "4 Al at 1.86 to 1.97 Å", "Bader_charge_e": -1.67}]}, {"line": "Al 2p", "atom": "Al8", "which": "of the Al at and around the defect, the one with the largest initial-state shift, which is on or near a site of its own, 2.6 Å from the nearest part of the defect", "neighbours_in_r²SCAN": "6 O at 1.85 to 2.01 Å", "Bader_charge_in_r²SCAN_e": 2.51, "against": "the line of Al in the perfect crystal", "shift_eV": {"r²SCAN": 0.18, "HSE06": 0.21, "PBEsol": 0.16}, "agreement_between_methods": "The three methods agree on the sign. They span 0.05 eV, or 27% of their mean size.", "parts_in_r²SCAN_eV": {"initial_state": 0.23, "screening": -0.05}, "alignment_and_images_included_in_r²SCAN_eV": 0.05, "reference_sites_in_r²SCAN": [{"neighbours": "6 O at 1.86 to 1.97 Å", "Bader_charge_e": 2.51}]}], "structure_in_r²SCAN": {"shape": "One Rh lies on a 6-fold site of Al, with 6 O at 2.01 to 2.02 Å.", "largest_force_eV_per_Å": 0.03, "nearest_and_most_shifted_atoms": {"columns": "atom, x, y and z (Å from the defect's middle), Bader charge (e), and initial-state shift (eV; Al 2p and O 1s) from its own site in the perfect crystal, or for one of the defect's own atoms from its reference", "rows": ["Rh1 0.000 0.000 0.000 +1.30 –", "O2 -0.986 -1.472 0.952 -1.48 +0.20", "O3 -0.781 1.591 0.952 -1.48 +0.20", "O4 1.769 -0.119 0.952 -1.48 +0.20", "O5 0.741 1.335 -1.322 -1.48 +0.56", "O6 -1.526 -0.026 -1.322 -1.48 +0.55", "O7 0.787 -1.308 -1.322 -1.48 +0.56", "Al8 0.000 0.000 -2.627 +2.51 +0.23", "Al9 -0.007 2.773 -0.396 +2.51 +0.01", "Al10 -2.397 -1.393 -0.396 +2.51 +0.01", "Al11 2.406 -1.380 -0.396 +2.51 +0.01", "O12 -3.108 -0.112 0.912 -1.67 +0.00", "O13 1.457 2.748 0.912 -1.67 +0.00", "O14 1.652 -2.636 0.911 -1.67 +0.00", "Al15 -2.402 1.377 1.768 +2.51 -0.10", "Al16 0.009 -2.768 1.768 +2.51 -0.10", "Al17 2.393 1.392 1.768 +2.51 -0.10"]}, "primitive_cell_Å": ["-4.7596 0.0000 0.0000", "2.3798 -4.1219 0.0000", "-2.3798 1.3740 4.3321"], "supercell_matrix": [[-2, -3, -1], [0, 2, -1], [3, 0, -1]], "nearest_image_Å": 12.7}, "run_times": ["r²SCAN relaxation in VASP, with core levels and a triplet's single point (190 atoms): 994 s on 16 vCPUs (Intel Xeon).", "r²SCAN relaxation of the perfect cell in VASP, with core levels and Bader charges (190 atoms): 284 s on 16 vCPUs (AMD EPYC).", "r²SCAN single point in VASP, and its Bader charges in critic2, 2 runs (190 atoms): 226 to 245 s each on 16 vCPUs (AMD EPYC).", "r²SCAN single points without a core hole and with each, in VASP, from a semilocal warm-up, 3 runs (190 atoms): 305 to 853 s each on 16 vCPUs (AMD EPYC, Intel Xeon).", "HSE06 single point without a core hole, in VASP, from a semilocal warm-up, 2 runs (190 atoms): 979 to 1,151 s each on 16 vCPUs (AMD EPYC, Intel Xeon).", "HSE06 single point with a core hole, in VASP, from a semilocal warm-up, 4 runs (190 atoms): 1,090 to 1,185 s each on 16 vCPUs (AMD EPYC, Intel Xeon).", "PBEsol single points without a core hole and with each, in VASP, from a semilocal warm-up, 3 runs (190 atoms): 177 to 247 s each on 16 vCPUs (AMD EPYC).", "PBEsol single point without a core hole, in VASP, from a semilocal warm-up (190 atoms): 63 s on 16 vCPUs (Intel Xeon)."]}